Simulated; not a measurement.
{"formula": "BaHg(SeO3)2", "space_group": "R-3", "property": "electric field gradients and quadrupole couplings", "method": {"name": "r²SCAN", "program": "dft", "known_error": "These runs use's own PAW data, which differ from the ground state's."}, "notes": ["The gradients are for atoms at rest. Vzz is the tensor's principal value of largest size. A coupling is the size of eQVzz/h, for the isotope's tabulated quadrupole moment Q (Stone, IAEA, INDC(NDS)-0833, 2021).", "Spin–orbit coupling is left out, which can move the gradients at and beside Hg. In our tests it moved some heavy elements' by next to nothing, and Bi's in Bi₂Se₃ by over half.", "We haven't compared a gradient at Hg with measurement, so the known error doesn't cover it.", "The remaining notes are on the crystal's structure and ground state.", "The gap in r²SCAN is typically 20 to 30% too narrow, by our tests."], "structure": {"cell": {"a": 5.636, "c": 18.488}, "sites": [["Ba", "3a", 0, 0, 0], ["Hg", "3b", 0, 0, 0.5], ["Se", "6c", 0, 0, 0.2071], ["O", "18f", 0.0381, 0.425, 0.914]], "relaxed_in": "r²SCAN", "starting_structure": "a calculated one from the Alexandria database"}, "values": {"sites": {"Ba": {"Vzz_1e21_V_per_m2": 1.83, "asymmetry": 0.0, "isotope": "137Ba", "quadrupole_coupling_size_MHz": 10.4, "highest_NQR_line_MHz": 5.22}, "Hg": {"Vzz_1e21_V_per_m2": -4.35, "asymmetry": 0.0, "Vzz_axis": "along c", "isotope": "201Hg", "quadrupole_coupling_size_MHz": 40.7, "highest_NQR_line_MHz": 20.4}, "Se": {"Vzz_1e21_V_per_m2": -34.8, "asymmetry": 0.0}, "O": {"Vzz_1e21_V_per_m2": 12.4, "asymmetry": 0.39, "isotope": "17O", "quadrupole_coupling_size_MHz": 7.65, "highest_NQR_line_MHz": 2.23}}}, "ground_state": {"method": "r²SCAN", "program": "dft", "energy_above_hull_meV_per_atom": 61, "magnetic_order": "none"}, "run_times": {"this_property": ["r²SCAN single point with electric field gradients (10 atoms, 245 k-points): 20 s on 4 vCPUs (Intel Xeon)."]}}